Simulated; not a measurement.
{"formula": "C7H16ClN3SSn", "space_group": "P-1", "property": "electric field gradients and quadrupole couplings", "method": {"name": "r²SCAN+rVV10", "program": "dft", "known_error": "In our tests on 74 crystals, 83 quadrupole couplings of various elements lay typically 10% from the measured ones, and within 25% four times in five, though small ones can be far off."}, "notes": ["The gradients are for atoms at rest. Vzz is the tensor's principal value of largest size. A coupling is the size of eQVzz/h, for the isotope's tabulated quadrupole moment Q (Stone, IAEA, INDC(NDS)-0833, 2021). A site's number counts its element's sites in the structure's order.", "Spin–orbit coupling is left out, which can move the gradients at and beside Sn. In our tests it moved some heavy elements' by next to nothing, and Bi's in Bi₂Se₃ by over half.", "Our tests had no ²H, and no ¹⁴N in a molecule. Where water or a CH₃, NH₃ or NH₄ group turns, a measured coupling is an average, and can be far smaller.", "The remaining notes are on the crystal's structure and ground state.", "In a crystal of molecules, the gap in r²SCAN+rVV10 was typically 35 to 45% narrower than by G₀W₀ in our tests."], "caution": "Some of these results are doubtful; see the notes after them.", "structure": {"cell": {"a": 7.473, "b": 7.479, "c": 12.469, "alpha": 92.15, "beta": 100.39, "gamma": 119.47}, "sites": [["N", "2i", 0.1823, 0.3492, 0.045], ["N", "2i", 0.292, 0.5302, 0.9048], ["N", "2i", 0.3086, 0.5239, 0.7972], ["H", "2i", 0.0622, 0.6136, 0.4163], ["H", "2i", 0.1119, 0.2103, 0.072], ["H", "2i", 0.2338, 0.8889, 0.4446], ["H", "2i", 0.1515, 0.6101, 0.0737], ["H", "2i", 0.1785, 0.4865, 0.1901], ["H", "2i", 0.1862, 0.7492, 0.3131], ["H", "2i", 0.3734, 0.821, 0.6167], ["H", "2i", 0.3273, 0.5666, 0.593], ["H", "2i", 0.3686, 0.2206, 0.5375], ["H", "2i", 0.3954, 0.9422, 0.8522], ["H", "2i", 0.4014, 0.6449, 0.1342], ["H", "2i", 0.3668, -0.0257, 0.1925], ["H", "2i", 0.4603, 0.1485, 0.6611], ["H", "2i", 0.584, 0.8876, 0.9228], ["H", "2i", 0.5436, 0.4149, 0.6528], ["H", "2i", 0.4115, 0.2223, 0.3584], ["Sn", "2i", 0.1422, 0.2027, 0.6836], ["C", "2i", 0.1181, 0.7585, 0.3818], ["C", "2i", 0.2116, 0.3526, 0.9419], ["C", "2i", 0.2316, 0.5337, 0.1147], ["C", "2i", 0.4105, 0.7022, 0.7647], ["C", "2i", 0.4242, 0.7144, 0.6475], ["C", "2i", 0.4144, 0.2555, 0.627], ["C", "2i", 0.5137, 0.901, 0.8412], ["S", "2i", 0.1338, 0.1081, 0.8702], ["Cl", "2i", 0.0379, 0.1898, 0.3745]], "relaxed_in": "r²SCAN+rVV10", "starting_structure": "a measured one from the Crystallography Open Database"}, "values": {"sites": {"N1": {"Vzz_1e21_V_per_m2": -8.89, "asymmetry": 0.25, "isotope": "14N", "quadrupole_coupling_size_MHz": 4.39, "highest_NQR_line_MHz": 3.57}, "N2": {"Vzz_1e21_V_per_m2": 8.25, "asymmetry": 0.53, "isotope": "14N", "quadrupole_coupling_size_MHz": 4.08, "highest_NQR_line_MHz": 3.6}, "N3": {"Vzz_1e21_V_per_m2": -5.63, "asymmetry": 0.91, "isotope": "14N", "quadrupole_coupling_size_MHz": 2.78, "highest_NQR_line_MHz": 2.72}, "H1": {"Vzz_1e21_V_per_m2": 2.87, "asymmetry": 0.01, "isotope": "2H", "quadrupole_coupling_size_MHz": 0.198, "highest_NQR_line_MHz": 0.15}, "H2": {"Vzz_1e21_V_per_m2": 3.5, "asymmetry": 0.21, "isotope": "2H", "quadrupole_coupling_size_MHz": 0.242, "highest_NQR_line_MHz": 0.195}, "H3": {"Vzz_1e21_V_per_m2": 2.94, "asymmetry": 0.02, "isotope": "2H", "quadrupole_coupling_size_MHz": 0.203, "highest_NQR_line_MHz": 0.153}, "H4": {"Vzz_1e21_V_per_m2": 2.72, "asymmetry": 0.09, "isotope": "2H", "quadrupole_coupling_size_MHz": 0.188, "highest_NQR_line_MHz": 0.145}, "H5": {"Vzz_1e21_V_per_m2": 2.75, "asymmetry": 0.08, "isotope": "2H", "quadrupole_coupling_size_MHz": 0.19, "highest_NQR_line_MHz": 0.147}, "H6": {"Vzz_1e21_V_per_m2": 2.92, "asymmetry": 0.02, "isotope": "2H", "quadrupole_coupling_size_MHz": 0.202, "highest_NQR_line_MHz": 0.152}, "H7": {"Vzz_1e21_V_per_m2": 2.77, "asymmetry": 0.04, "isotope": "2H", "quadrupole_coupling_size_MHz": 0.191, "highest_NQR_line_MHz": 0.146}, "H8": {"Vzz_1e21_V_per_m2": 2.82, "asymmetry": 0.05, "isotope": "2H", "quadrupole_coupling_size_MHz": 0.195, "highest_NQR_line_MHz": 0.149}, "H9": {"Vzz_1e21_V_per_m2": 2.88, "asymmetry": 0.03, "isotope": "2H", "quadrupole_coupling_size_MHz": 0.199, "highest_NQR_line_MHz": 0.151}, "H10": {"Vzz_1e21_V_per_m2": 2.71, "asymmetry": 0.02, "isotope": "2H", "quadrupole_coupling_size_MHz": 0.187, "highest_NQR_line_MHz": 0.141}, "H11": {"Vzz_1e21_V_per_m2": 2.72, "asymmetry": 0.07, "isotope": "2H", "quadrupole_coupling_size_MHz": 0.188, "highest_NQR_line_MHz": 0.144}, "H12": {"Vzz_1e21_V_per_m2": 2.84, "asymmetry": 0.04, "isotope": "2H", "quadrupole_coupling_size_MHz": 0.196, "highest_NQR_line_MHz": 0.149}, "H13": {"Vzz_1e21_V_per_m2": 2.94, "asymmetry": 0.02, "isotope": "2H", "quadrupole_coupling_size_MHz": 0.203, "highest_NQR_line_MHz": 0.153}, "H14": {"Vzz_1e21_V_per_m2": 2.78, "asymmetry": 0.03, "isotope": "2H", "quadrupole_coupling_size_MHz": 0.192, "highest_NQR_line_MHz": 0.146}, "H15": {"Vzz_1e21_V_per_m2": 2.87, "asymmetry": 0.03, "isotope": "2H", "quadrupole_coupling_size_MHz": 0.199, "highest_NQR_line_MHz": 0.15}, "H16": {"Vzz_1e21_V_per_m2": 2.66, "asymmetry": 0.03, "isotope": "2H", "quadrupole_coupling_size_MHz": 0.184, "highest_NQR_line_MHz": 0.139}, "Sn": {"Vzz_1e21_V_per_m2": -36.2, "asymmetry": 0.6}, "C1": {"Vzz_1e21_V_per_m2": 0.73, "asymmetry": 0.28}, "C2": {"Vzz_1e21_V_per_m2": -1.79, "asymmetry": 0.87}, "C3": {"Vzz_1e21_V_per_m2": 3.18, "asymmetry": 0.06}, "C4": {"Vzz_1e21_V_per_m2": 3.27, "asymmetry": 0.38}, "C5": {"Vzz_1e21_V_per_m2": 0.78, "asymmetry": 0.09}, "C6": {"Vzz_1e21_V_per_m2": 0.89, "asymmetry": 0.35}, "C7": {"Vzz_1e21_V_per_m2": 0.9, "asymmetry": 0.54}, "S": {"Vzz_1e21_V_per_m2": 17.3, "asymmetry": 0.83, "isotope": "33S", "quadrupole_coupling_size_MHz": 29.0, "highest_NQR_line_MHz": 16.1}, "Cl": {"Vzz_1e21_V_per_m2": 11.0, "asymmetry": 0.1, "Vzz_axis": "towards a neighbouring Sn", "isotope": "35Cl", "quadrupole_coupling_size_MHz": 21.8, "highest_NQR_line_MHz": 10.9}}}, "ground_state": {"method": "r²SCAN+rVV10", "program": "dft", "energy_above_hull_meV_per_atom": 181, "magnetic_order": "none"}, "notes_on_the_results": {"notes": ["By Löwdin's projections, Cl's p orbital along the axis of Vzz holds 1.72 electrons, and the two across it 1.94 each on average. These counts move charge from anions to cations, so they compare only between sites with like neighbours, and to about 0.03 electron. In our tests such counts followed large changes of a gradient, but not always those of about 10%.", "Where the asymmetry is near 1, Vzz's sign and axis say little.", "The remaining notes are on the crystal's structure and ground state.", "Its volume ends 9% smaller than in the measured structure from which it began. The calculation leaves out thermal and zero-point expansion."]}, "run_times": {"this_property": ["r²SCAN+rVV10 single point with electric field gradients (58 atoms, 75 k-points): 25 s on 16 vCPUs (Intel Xeon).", "r²SCAN+rVV10 single point (58 atoms, 75 k-points): 26 s on 16 vCPUs (AMD EPYC).", "Together these used 14 vCPU-minutes."]}}